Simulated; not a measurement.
{"formula": "VW5Mo4", "space_group": "P4/mmm", "property": "orbital make-up of the electronic states", "method": {"name": "r²SCAN, with Löwdin's projections of the states", "program": "our DFT code", "known_error": "In our tests on 61 crystals, our DFT code and VASP agreed within 0.05 eV on a centre and 1 point on a share nine times in ten, but another choice of orbitals often changes a share by 10 to 60% of itself, and typically moves a centre by 0.1 eV, or by 0.3 for an early metal's d and 0.7 for a metal's p."}, "notes": ["Our DFT code projects the states on free atoms' orbitals, made orthogonal by Löwdin's method, and our own script averages over energy, so counts and shares are approximate.", "A shell's centre is the mean energy of the middle 80% of its filled states, over all its element's atoms, and its marks are the means around their 10% and 90% points. Its count includes its share of the bonds, so a formally empty shell has one too.", "Energies are from the Fermi level, and states are counted down to −17 eV. A shell may have gaps between its marks, so its centre is a mean and needn't be a level. Weight in a distant band can pull a mark far out, and the centre too.", "Densities of states are of both spins, and are converged to about 5%, except beside narrow peaks and in dips. Those at the Fermi level are averaged over about 0.1 eV, so beside a steep edge they take in its tail.", "The rest of the states lies in shells that aren't named, such as most elements' outer s, or in no orbital, as between the atoms. Most metals' empty p shells aren't projected on, so their neighbours' counts and shares take in part of that weight.", "These states are calculated without spin–orbit coupling, which would split W 5d."], "structure": {"cell": {"a": 3.145, "c": 15.682}, "sites": [["V", "1a", 0, 0, 0], ["W", "1d", 0.5, 0.5, 0.5], ["W", "2h", 0.5, 0.5, 0.0968], ["W", "2h", 0.5, 0.5, 0.298], ["Mo", "2g", 0, 0, 0.1969], ["Mo", "2g", 0, 0, 0.3989]], "relaxed_in": "r²SCAN", "starting_structure": "a calculated one from the Alexandria database"}, "values": {"filled_shells": {"V 3d": {"electrons_per_atom": 3.9, "centre_eV": -1.9, "lower_mark_eV": -4.0, "upper_mark_eV": -0.6}, "W 5d": {"electrons_per_atom": 4.9, "centre_eV": -2.93, "lower_mark_eV": -5.0, "upper_mark_eV": -1.1}, "Mo 4d": {"electrons_per_atom": 5.2, "centre_eV": -3.04, "lower_mark_eV": -5.1, "upper_mark_eV": -1.1}}, "states_at_the_fermi_level_per_eV_per_atom": 0.45, "mean_states_per_eV_per_atom_in_ranges_from_the_fermi_level": {"−1.5 to 0 eV": 0.68, "−0.3 to 0 eV": 0.4, "0 to 0.3 eV": 0.49, "0 to 1.5 eV": 0.71}, "shares_at_the_fermi_level_percent": {"W 5d": 36, "Mo 4d": 33, "V 3d": 15, "the rest": 16}, "states_at_the_fermi_level_per_eV_per_atom_of_its_element": {"V 3d": 0.67, "W 5d": 0.33, "Mo 4d": 0.37}}, "ground_state": {"method": "r²SCAN", "program": "our DFT code", "energy_above_hull_meV_per_atom": 14, "magnetic_order": "none"}, "notes_on_the_results": {"notes": ["Within 1.5 eV of the Fermi level the density of states, per eV and atom and averaged over about 0.1 eV, is highest (1.31) at the lower end of that range. Within 1.5 eV of the Fermi level it is lowest (0.37) at −0.30 eV."]}, "run_times": {"this_property": ["Our DFT code, r²SCAN single point with density of states (10 atoms, 363 k-points, 2,205-point k-mesh for the density of states): 16 s on 16 vCPUs (AMD EPYC)."]}}